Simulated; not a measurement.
{"formula": "KCu2MnCl6", "space_group": "C2/c", "property": "relaxed structure and formation energy", "method": {"name": "r²SCAN+U+rVV10 (U = 1.7 eV on Mn)", "program": "dft", "known_error": "On oxides and halides with a U in our tests, it missed measured formation enthalpies by 0.03 eV per atom and volumes by 2% on average. Its competing phases and elements may have used any of our builds. Put on one zero, their energies agreed within 0.13 meV per atom in nine of ten, but about one magnetic run in fifty ended in another state."}, "notes": ["A learned potential took the relaxation's first steps, and DFT finished it. No distortion of lower symmetry was looked for, except any that an order of spins or orbitals brings, so the crystal may be unstable against one.", "The hull is built from a list of measured and predicted phases of these elements, in the same method. Most of those were relaxed by a learned potential and then loosely by DFT, which in a few left the potential's cell as it was.", "The energies of the metals with a U, and of O₂, F₂ and Cl₂, each have a shift that is fitted to measured formation enthalpies.", "The states at the Fermi level are averaged over about 0.1 eV.", "A label such as Cl1 counts that element's sites, in the structure's order.", "The formation energy is relative to bcc K, fcc Cu, Mn's fitted energy and Cl₂'s fitted energy.", "Our list of phases has no other structure of this formula, so none was compared.", "r²SCAN binds monovalent Cu in halides too weakly against divalent Cu and the metal, by 0.3 to 0.5 eV for each Cu atom in our tests against measurement. So it makes the real CuCl, CuBr and CuI unstable, and halides with less Cu too stable.", "r²SCAN+U+rVV10 can choose the wrong magnetic order, or give one to a crystal that really has none."], "caution": "Some of these results are doubtful; see the notes after them.", "structure": {"cell": {"a": 12.923, "b": 11.226, "c": 7.416, "beta": 112.41}, "sites": [["K", "4e", 0, 0.1739, 0.25], ["Cu", "8f", 0.1821, 0.457, 0.2059], ["Mn", "4e", 0, 0.8212, 0.25], ["Cl", "8f", 0.1223, 0.0525, 0.6599], ["Cl", "8f", 0.1242, 0.2799, 0.0195], ["Cl", "8f", 0.1425, 0.4074, 0.4668]], "relaxed_in": "r²SCAN+U+rVV10 (U = 1.7 eV on Mn)", "before_relaxation": {"source": "a calculated one from the Alexandria database", "space_group": "C2/c", "cell": {"a": 13.694, "b": 11.721, "c": 7.771, "beta": 115.13}, "sites": [["K", "4e", 0, 0.1676, 0.25], ["Cu", "8f", 0.1934, 0.4513, 0.1859], ["Mn", "4e", 0, 0.811, 0.25], ["Cl", "8f", 0.1142, 0.0698, 0.6754], ["Cl", "8f", 0.1142, 0.2772, 0.0262], ["Cl", "8f", 0.1585, 0.426, 0.4431]]}}, "values": {"formation_energy_eV_per_atom": -1.206, "energy_above_hull_meV_per_atom": 95, "band_gap_eV": 0.0, "states_at_fermi_level_per_eV_per_atom": 0.68, "unenhanced_sommerfeld_coefficient_mJ_per_K2_per_mol_of_atoms": 1.61, "density_g_per_cm3": 2.9, "volume_Å3_per_atom": 24.86, "magnetic_order": "ferrimagnetic", "kind_of_order_is_decided_in_this_method": true, "net_moment_μB_per_formula_unit": 4.0, "dimensions_of_bonding": 3, "is_polar": false, "nearest_neighbours_Å": {"Cu–Cl": 2.24, "Mn–Cl": 2.33, "K–Cl": 3.0}, "neighbours": {"K": "8 Cl at 3.00 to 3.26 Å", "Cu": "4 Cl at 2.24 to 2.37 Å [CuCl₄, with angles of 100, 101, 105 and 142°]", "Mn": "4 Cl (2 at 2.33 and 2 at 2.40 Å) [MnCl₄ tetrahedron, angles 102 to 122°]", "Cl1": "1 Cu at 2.34 Å, 1 Mn at 2.40 Å (Cu–Cl–Mn 129°) and 2 K at 3.15 and 3.19 Å", "Cl2": "1 Mn at 2.33 Å, 1 Cu at 2.37 Å (Mn–Cl–Cu 150°) and 1 K at 3.00 Å", "Cl3": "2 Cu at 2.24 and 2.25 Å (117° apart) and 1 K at 3.26 Å"}, "shortest_distances_of_other_pairs_Å": {"K–Mn": 3.71, "Cu–Cu": 3.83}, "lowest_mixture_of_other_formulas": [{"formula": "KMnCl3", "space_group": "Pnma", "share_of_atoms": 0.5, "formation_energy_eV_per_atom": -1.919, "structure_is_from": "the Materials Project"}, {"formula": "Cu3Cl4", "space_group": "I-42m", "share_of_atoms": 0.35, "formation_energy_eV_per_atom": -0.661, "structure_is_from": "OQMD"}, {"formula": "CuCl2", "space_group": "C2/m", "share_of_atoms": 0.15, "formation_energy_eV_per_atom": -0.73, "structure_is_from": "the Materials Project"}], "energy_above_that_mixture_meV_per_atom": 95}, "notes_on_the_results": {"notes": ["Through its 4 Cl, Cu shares corners with 2 Cu (Cu–Cl–Cu 117°) and 2 Mn. Through its 4 Cl, Mn shares corners with 4 Cu. That count leaves out K.", "Occupations of the d shells' natural orbitals, out of 1 for each spin, with U = 1.7 eV on Mn: Mn, majority 1.00 × 2, 0.99 × 2, 0.98 and minority 0.09, 0.08, 0.07, 0.04 × 2.", "The electrons with a U may settle in several states, and this is the lowest that a search found in this cell.", "The crystal comes out as a metal with its U, which suits insulators: a U favours moments, and an order of charges or orbitals that would open a gap can be missed."]}, "run_times": {"relaxation_and_ground_state": ["The learned potential PET-OMat, first guess at the structure, which DFT may not use (20 atoms): 9 s on 4 vCPUs (AMD EPYC).", "r²SCAN+U+rVV10 single point, 27 runs (spin-polarised): from 10 s (20 atoms, 48 k-points, light settings) to 93 s (20 atoms, 224 k-points) on 16 vCPUs, summing to 15 min.", "r²SCAN+U+rVV10 single point, 2 runs (20 atoms, 12 k-points, spin-polarised, light settings): 17 to 25 s each on 4 vCPUs (Intel Xeon).", "r²SCAN+U+rVV10 search for the lowest filling of the orbitals, 2 runs (20 atoms, 9 k-points, spin-polarised, light settings): 59 s to 2.2 min each on 4 vCPUs (Intel Xeon).", "r²SCAN+U+rVV10 relaxation, 3 runs (spin-polarised): from 61 s (20 atoms, 75 k-points, 7 steps) to 2.2 min (20 atoms, 75 k-points, 13 steps) on 16 vCPUs (Intel Xeon), summing to 5.2 min.", "r²SCAN+U+rVV10 single point with band energies, 2 runs (20 atoms, 224 k-points, spin-polarised): 69 s (bands at 27 k-points) and 2.1 min (bands at 162 k-points) on 16 vCPUs (Intel Xeon).", "Together these used 6.6 vCPU-hours."]}}